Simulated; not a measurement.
{"formula": "PaIBr", "space_group": "C2/m", "property": "altermagnetism and spin splitting", "method": {"name": "r²SCAN+rVV10", "program": "dft", "known_error": "Its classing of a given order agreed with a second analysis for all 137 antiferromagnets in our tests, so it is as sure as the calculated order and structure."}, "notes": ["In the calculated order, spins are opposed in all of the Pa–Pa pairs at 3.61 Å and in none at 3.73 Å. The real crystal's pattern can be another.", "The values leave out spin–orbit coupling.", "The remaining notes are on the crystal's structure and ground state.", "Few compounds of Pa have been made, so a missing competing phase is likelier than usual.", "A partly filled 5f shell has several states in r²SCAN, and a calculation can end in one that is up to 0.1 eV per atom above the lowest, with another gap and another ranking of the magnetic orders.", "The moments on protactinium are the spins alone, without the orbital moment, which opposes the spin and is usually as large or larger. The real moments on protactinium, and their order, may be quite different, or they may vanish.", "r²SCAN puts the filled 5f levels of protactinium too high and the empty ones too low, so the real gap may be much wider than r²SCAN's, as it was by 1.5 to 2 eV in our tests of three dioxides.", "r²SCAN+rVV10 can choose the wrong magnetic order, or give one to a crystal that really has none."], "values": {"is_altermagnet": false, "largest_spin_moment_within_a_sphere_μB": 1.1}, "structure": {"cell": {"a": 16.551, "b": 3.732, "c": 6.456, "beta": 110.54}, "sites": [["Pa", "4i", 0.25, 0, 0.2396], ["I", "4i", 0.3958, 0, 0.7147], ["Br", "4i", 0.1158, 0, 0.7949]], "relaxed_in": "r²SCAN+rVV10", "starting_structure": "a calculated one from the Alexandria database"}, "ground_state": {"method": "r²SCAN+rVV10", "program": "dft", "energy_above_hull_meV_per_atom": 66, "magnetic_order": "antiferromagnetic"}, "notes_on_the_results": {"notes": ["It isn't an altermagnet, since a translation takes one spin's atoms to the other's, which makes the two spins' bands the same at every k-point. None of the orders that were searched is one.", "The remaining notes are on the crystal's structure and ground state.", "The crystal's relaxation began in space group P-1 with 6 atoms in the primitive cell, and ended within 0.03 Å of the higher symmetry of space group C2/m."]}}